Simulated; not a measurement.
{"formula": "AgMoTeO6", "space_group": "P-31c", "property": "band gap and magnetic moments under pressure", "method": {"name": "r²SCAN, from cells of slightly less and more volume with the shape and atoms relaxed, at 0 K", "program": "dft", "known_error": "In our tests of r²SCAN on nine mostly stiff crystals without moments, the gap's dE/d ln V was on average 1.0 eV from the measured one and its dE/dP 7 meV per GPa, though a soft crystal's error per GPa can be many times that, and those tests say nothing of a magnet's slopes."}, "notes": ["The slopes leave out spin–orbit coupling, which can change them.", "The remaining notes are on the crystal's structure and ground state.", "r²SCAN can choose the wrong magnetic order, or give one to a crystal that really has none."], "caution": "Some of these results are doubtful; see the notes after them.", "values": {"gap_slope_with_pressure_meV_per_GPa": -9.0, "gap_slope_with_log_volume_eV": 0.51, "least_direct_gap_slope_with_log_volume_eV": 0.38, "log_moment_slope_with_log_volume": -0.08, "hydrostatic_bulk_modulus_GPa": 56.8}, "structure": {"cell": {"a": 5.282, "c": 10.011}, "sites": [["Ag", "2b", 0, 0, 0], ["Mo", "2c", "1/3", "2/3", 0.25], ["Te", "2d", "2/3", "1/3", 0.25], ["O", "12i", 0.0016, 0.391, 0.6415]], "relaxed_in": "r²SCAN", "starting_structure": "a calculated one from the Alexandria database"}, "ground_state": {"method": "r²SCAN", "program": "dft", "energy_above_hull_meV_per_atom": 118, "band_gap_eV": 0.46, "band_gap_with_spin_orbit_eV": 0.46, "magnetic_order": "antiferromagnetic", "kind_of_order_is_decided_in_this_method": false}, "notes_on_the_results": {"notes": ["With 2% less and more volume (steps of 0.02 in ln V), and the shape and atoms relaxed, in the same magnetic order, the pressure changes by +1.22 and −1.05 GPa, which is a bulk modulus of 56.8 GPa. Each 1% of volume changes a by 0.09% and c by 0.82%.", "The r²SCAN gap changes by −10 meV when squeezed and by +10 meV when stretched, so dE/d ln V is 0.51 eV and dE/dP is −9.0 meV per GPa.", "The least direct gap changes by −7 meV when squeezed and by +8 meV when stretched, so its dE/d ln V is 0.38 eV and its dE/dP is −6.6 meV per GPa.", "The integral of the spin density's size, which is 0.10 μB per atom, changes by +0.18% when squeezed and by −0.15% when stretched, so d ln m/d ln V is −0.08.", "A slope of under 1 eV in the volume is within the method's error, so even its sign is unsure.", "The remaining notes are on the crystal's structure and ground state.", "The magnetic order is undecided, since the states that were compared may fill their orbitals differently.", "In its magnetic order, a distortion shifts atoms by up to 0.02 Å, which is averaged out in the structure that is given.", "Without a U, the gap in r²SCAN of a compound with moments on an open d shell can be several times too narrow."]}, "run_times": {"this_property": ["r²SCAN relaxation in a fixed cell, 9 runs (36 atoms, 90 k-points, spin-polarised): from 33 s (2 steps) to 1.7 min (7 steps) on 16 vCPUs (AMD EPYC), summing to 8.9 min.", "r²SCAN single point with band energies, 3 runs (36 atoms, 90 k-points, spin-polarised): from 53 s (bands at 58 k-points) to 64 s (bands at 64 k-points) on 16 vCPUs (AMD EPYC), summing to 3.0 min.", "Together these used 3.2 vCPU-hours."]}}